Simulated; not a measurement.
{"material": "amorphous Ta₀.₇Si₀.₃O₂.₃₅ on monolayer MoS₂", "family": "amorphous insulators on monolayer channels", "design": {"channel": "MoS2", "host": "Ta", "guest": "Si", "share": 0.3, "nitrogen": 0}, "what": "one cell of amorphous Ta₀.₇Si₀.₃O₂.₃₅", "formula": "Ta22O73Si9", "method": "Quenched from the melt with the learned potential PET-MAD, which also gave the vibrations, and relaxed with its cell in r²SCAN (our DFT code). The gap with vibrations is from one snapshot, so its difference from the gap at rest is noisy. A gap is at Γ. It passes over one filled level for every 20 anions, and up to as many empty ones that are spread over fewer than ten atoms. The optical permittivity is from r²SCAN in VASP.", "check_against_measurements": {"summary": "This method failed its check, against 20 barriers for holes by photoemission on MoS₂ and WS₂ of one or more layers. A change of insulator was 1.31 eV off (root mean square), where 0.5 was allowed and predicting no change gives 1.28. The values were 1.0 eV off, and the worst, one each of TiO₂ and ZnO, 2.5 eV. Three changes of channel on silica were 0.95 eV off, against 0.57. Six conduction edges by internal photoemission were from 0.4 eV too low to 1.4 eV too high. These figures are from before hydrogen was tethered to the anions in the melt. The channel's gap, which the barrier for electrons subtracts, is unchecked, as are the density, the permittivity and the bonds.", "properties": {}}, "caveats": ["By our own rule, a cell is partly crystallised if its cations' strongest Bragg peak is over half a perfect crystal's. Glassy ones have 0.15 to 0.4 of it, and some lie between.", "The hybrid's gaps of these glasses can miss those of real films by about 2 eV either way. Silica's is 9.9 eV against a measured 8.9 (Afanas'ev and Stesmans, 2000)."], "quench_ps": 13.8, "partly_crystallised": false, "density_g_cm3": 5.512, "optical_permittivity_zz": 3.199, "gap_ev": {"r2scan": 4.107, "hse06": 5.238, "dielectric_dependent_pbe0": 6.619, "dielectric_dependent_pbe0_with_vibrations": 6.373}, "cations": {"Si": {"anions_around": 4.0, "median_bond_angstrom": 1.623}, "Ta": {"anions_around": 5.5, "median_bond_angstrom": 1.937}}, "largest_force_left_ev_angstrom": 0.03, "structure_from_learned_potential": {"lattice_angstrom": [[11.838, 0.0, 0.0], [0.0, 11.838, 0.0], [0.0, 0.0, 11.838]], "sites_fractional": [["Si", 0.3398, 0.732, 0.8431], ["Si", 0.9177, 0.1937, 0.336], ["O", 0.0212, 0.5575, 0.4327], ["O", 0.7956, 0.4618, 0.815], ["O", 0.8178, 0.2582, 0.888], ["O", 0.6672, 0.3215, 0.3088], ["O", 0.054, 0.1773, 0.7415], ["Ta", 0.7899, 0.4016, 0.2169], ["O", 0.9489, 0.6275, 0.7538], ["O", 0.834, 0.8428, 0.7938], ["Si", 0.265, 0.4466, 0.1601], ["O", 0.6781, 0.7666, 0.4286], ["O", 0.3845, 0.8603, 0.8675], ["O", 0.9515, 0.8984, 0.1853], ["Si", 0.8193, 0.1214, 0.8863], ["Ta", 0.0661, 0.8667, 0.0917], ["O", 0.7089, 0.5379, 0.2596], ["O", 0.5273, 0.6709, 0.2692], ["O", 0.9303, 0.7408, 0.3421], ["O", 0.5566, 0.9485, 0.4193], ["O", 0.7755, 0.9441, 0.3469], ["Ta", 0.0066, 0.474, 0.04], ["Ta", 0.4174, 0.9602, 0.4984], ["O", 0.8604, 0.249, 0.2237], ["Ta", 0.6006, 0.7075, 0.5614], ["O", 0.6558, 0.86, 0.6293], ["O", 0.3958, 0.3379, 0.5221], ["Ta", 0.6025, 0.6578, 0.8896], ["O", 0.2603, 0.713, 0.9555], ["O", 0.5995, 0.2744, 0.9007], ["O", 0.5865, 0.6952, 0.0493], ["O", 0.5644, 0.0158, 0.8398], ["O", 0.8471, 0.4116, 0.3772], ["O", 0.927, 0.8605, 0.5141], ["Ta", 0.5653, 0.1367, 0.9625], ["O", 0.4595, 0.2379, 0.3276], ["Ta", 0.0529, 0.4288, 0.3526], ["Ta", 0.2767, 0.4233, 0.5765], ["O", 0.6237, 0.6448, 0.7074], ["O", 0.8283, 0.1955, 0.4456], ["O", 0.1134, 0.7129, 0.1232], ["O", 0.7707, 0.6646, 0.9206], ["Ta", 0.1083, 0.0887, 0.8888], ["Ta", 0.9348, 0.9115, 0.3579], ["O", 0.158, 0.3931, 0.49], ["O", 0.024, 0.2734, 0.3694], ["O", 0.2576, 0.747, 0.3893], ["Ta", 0.0887, 0.3205, 0.7841], ["O", 0.1337, 0.9992, 0.0206], ["O", 0.4059, 0.1196, 0.4991], ["O", 0.278, 0.8915, 0.5625], ["O", 0.2209, 0.8663, 0.1915], ["O", 0.1574, 0.2323, 0.9179], ["Ta", 0.865, 0.4989, 0.6816], ["O", 0.3685, 0.3593, 0.1395], ["Ta", 0.9552, 0.7021, 0.4921], ["Ta", 0.7201, 0.3816, 0.9406], ["O", 0.4152, 0.7957, 0.131], ["O", 0.7213, 0.0869, 0.98], ["O", 0.6144, 0.4975, 0.918], ["Ta", 0.694, 0.9203, 0.7662], ["O", 0.9818, 0.6113, 0.9843], ["O", 0.2277, 0.0262, 0.7989], ["Ta", 0.2758, 0.7183, 0.1128], ["O", 0.5295, 0.1779, 0.1119], ["O", 0.9935, 0.406, 0.6788], ["O", 0.4561, 0.7689, 0.5453], ["O", 0.6569, 0.3636, 0.1069], ["O", 0.6222, 0.8158, 0.8608], ["Si", 0.4666, 0.2343, 0.4636], ["Ta", 0.259, 0.7358, 0.5581], ["Ta", 0.3905, 0.0042, 0.8079], ["O", 0.8389, 0.6203, 0.5675], ["O", 0.962, 0.069, 0.3313], ["O", 0.4069, 0.1231, 0.9157], ["O", 0.1014, 0.9054, 0.3698], ["O", 0.0116, 0.3924, 0.9048], ["O", 0.2763, 0.7224, 0.7251], ["O", 0.9987, 0.8268, 0.9551], ["O", 0.4437, 0.6467, 0.8569], ["O", 0.1649, 0.4491, 0.0654], ["O", 0.5944, 0.2521, 0.5078], ["Ta", 0.9042, 0.7214, 0.8717], ["Si", 0.2257, 0.8701, 0.3325], ["Si", 0.6568, 0.8786, 0.3522], ["O", 0.3118, 0.572, 0.5563], ["O", 0.8411, 0.4287, 0.0522], ["O", 0.9471, 0.0777, 0.9126], ["O", 0.9737, 0.4585, 0.2072], ["O", 0.5911, 0.5705, 0.4618], ["O", 0.1029, 0.7163, 0.5637], ["O", 0.3299, 0.9534, 0.3626], ["Ta", 0.7352, 0.3194, 0.4614], ["Si", 0.5873, 0.5622, 0.3231], ["O", 0.2283, 0.3784, 0.7239], ["O", 0.4426, 0.9921, 0.6617], ["Si", 0.5433, 0.7557, 0.1639], ["O", 0.7749, 0.0637, 0.7695], ["Ta", 0.5149, 0.3184, 0.2031], ["O", 0.3165, 0.5751, 0.1603], ["O", 0.1951, 0.4324, 0.2774], ["O", 0.5054, 0.4598, 0.2818], ["O", 0.6182, 0.8563, 0.2201], ["O", 0.7673, 0.4019, 0.594]]}, "structure_after_r2scan": {"lattice_angstrom": [[11.543, 0.18, -0.003], [0.18, 12.376, 0.018], [-0.003, 0.018, 11.393]], "sites_fractional": [["Si", 0.3375, 0.7317, 0.8423], ["Si", 0.9231, 0.191, 0.3517], ["O", 0.0172, 0.5547, 0.4355], ["O", 0.8005, 0.4678, 0.8315], ["O", 0.7961, 0.2606, 0.8468], ["O", 0.666, 0.3238, 0.3222], ["O", 0.0597, 0.1982, 0.7104], ["Ta", 0.7936, 0.3894, 0.2173], ["O", 0.9406, 0.6439, 0.7436], ["O", 0.8244, 0.8496, 0.8144], ["Si", 0.2589, 0.4482, 0.1654], ["O", 0.6786, 0.7591, 0.4173], ["O", 0.366, 0.8583, 0.8655], ["O", 0.9559, 0.9191, 0.1779], ["Si", 0.8052, 0.1285, 0.86], ["Ta", 0.075, 0.8869, 0.0825], ["O", 0.7142, 0.525, 0.2509], ["O", 0.5299, 0.6627, 0.275], ["O", 0.9417, 0.749, 0.3328], ["O", 0.5561, 0.9408, 0.4212], ["O", 0.773, 0.9374, 0.3412], ["Ta", 0.0006, 0.4714, 0.0359], ["Ta", 0.4197, 0.9797, 0.5], ["O", 0.8588, 0.2409, 0.2345], ["Ta", 0.6277, 0.69, 0.5591], ["O", 0.6666, 0.8367, 0.6273], ["O", 0.3981, 0.341, 0.5478], ["Ta", 0.61, 0.6487, 0.892], ["O", 0.2605, 0.703, 0.9594], ["O", 0.5793, 0.2717, 0.9062], ["O", 0.5875, 0.6797, 0.0539], ["O", 0.562, 0.9952, 0.8787], ["O", 0.8567, 0.4031, 0.3871], ["O", 0.9289, 0.8558, 0.5166], ["Ta", 0.5583, 0.1378, 0.9735], ["O", 0.4549, 0.2479, 0.3456], ["Ta", 0.0416, 0.4199, 0.366], ["Ta", 0.2738, 0.4336, 0.5823], ["O", 0.6732, 0.6175, 0.7118], ["O", 0.8377, 0.2044, 0.4699], ["O", 0.1102, 0.7332, 0.1354], ["O", 0.7744, 0.6711, 0.9334], ["Ta", 0.1065, 0.104, 0.8586], ["Ta", 0.9387, 0.914, 0.3607], ["O", 0.15, 0.3868, 0.5052], ["O", 0.0344, 0.2648, 0.3721], ["O", 0.2845, 0.7672, 0.3697], ["Ta", 0.0772, 0.336, 0.7655], ["O", 0.1258, 0.0116, 0.996], ["O", 0.4027, 0.1306, 0.5225], ["O", 0.3122, 0.883, 0.5651], ["O", 0.2269, 0.8845, 0.1771], ["O", 0.1519, 0.2356, 0.9036], ["Ta", 0.8352, 0.5231, 0.6871], ["O", 0.3648, 0.3614, 0.1424], ["Ta", 0.9614, 0.7023, 0.4847], ["Ta", 0.7075, 0.373, 0.9352], ["O", 0.4117, 0.7873, 0.1324], ["O", 0.7242, 0.1069, 0.9766], ["O", 0.6037, 0.4898, 0.913], ["Ta", 0.6804, 0.9114, 0.7667], ["O", 0.9849, 0.6083, 0.9846], ["O", 0.2368, 0.0378, 0.7749], ["Ta", 0.2701, 0.7128, 0.1233], ["O", 0.5264, 0.1768, 0.1286], ["O", 0.9753, 0.4288, 0.6758], ["O", 0.4703, 0.7176, 0.5624], ["O", 0.6534, 0.353, 0.1093], ["O", 0.6081, 0.7979, 0.848], ["Si", 0.4663, 0.2396, 0.4861], ["Ta", 0.2831, 0.7306, 0.5474], ["Ta", 0.3956, 0.9974, 0.8118], ["O", 0.826, 0.6353, 0.5509], ["O", 0.9568, 0.0666, 0.3523], ["O", 0.4014, 0.1199, 0.9135], ["O", 0.108, 0.9084, 0.3697], ["O", 0.0032, 0.3868, 0.9024], ["O", 0.2725, 0.7189, 0.7189], ["O", 0.0158, 0.8226, 0.9466], ["O", 0.4491, 0.6513, 0.8466], ["O", 0.162, 0.4491, 0.062], ["O", 0.5988, 0.2472, 0.5288], ["Ta", 0.9091, 0.7253, 0.8765], ["Si", 0.2362, 0.886, 0.3227], ["Si", 0.6568, 0.871, 0.3476], ["O", 0.3057, 0.5707, 0.5336], ["O", 0.8361, 0.4131, 0.0481], ["O", 0.9405, 0.0919, 0.8756], ["O", 0.9665, 0.4477, 0.2071], ["O", 0.6118, 0.5573, 0.4609], ["O", 0.1205, 0.7198, 0.5399], ["O", 0.326, 0.9781, 0.3618], ["Ta", 0.7347, 0.3209, 0.4773], ["Si", 0.5923, 0.5525, 0.32], ["O", 0.2219, 0.4056, 0.736], ["O", 0.4785, 0.9852, 0.67], ["Si", 0.5407, 0.7451, 0.1669], ["O", 0.7478, 0.0565, 0.7561], ["Ta", 0.5114, 0.3186, 0.2118], ["O", 0.3065, 0.5713, 0.1701], ["O", 0.1867, 0.4288, 0.2847], ["O", 0.5034, 0.4597, 0.2816], ["O", 0.6133, 0.8464, 0.2141], ["O", 0.752, 0.4158, 0.6033]]}, "run_times": ["r²SCAN and HSE06 on the channel in our DFT code, 2 runs (3 to 12 atoms): 8 to 30 s each on 16 vCPUs (AMD EPYC, Intel Xeon).", "melt, quench and vibrations of the glass with PET-MAD, 6 runs (104 atoms): 1,249 to 1,874 s each on 4 vCPUs (AMD EPYC, Intel Xeon).", "r²SCAN relaxation of the glass in our DFT code, 6 runs (104 atoms): 142 to 403 s each on 16 vCPUs (AMD EPYC, Intel Xeon).", "levels of the glass in our DFT code, once with HSE06 and twice with dielectric-dependent PBE0, 6 runs (104 atoms): 232 to 567 s each on 16 vCPUs (AMD EPYC, Intel Xeon).", "melt and quench of the film with PET-MAD, 16 runs (126 atoms): 1,244 to 2,056 s each on 4 vCPUs (AMD EPYC, Intel Xeon).", "relaxation of the sheet on the film with PET-MAD and D3, 16 runs (162 atoms): 260 to 736 s each on 4 vCPUs (AMD EPYC, Intel Xeon).", "r²SCAN+rVV10 relaxation of the stack in our DFT code, 16 runs (162 atoms): 72 to 241 s each on 16 vCPUs (AMD EPYC, Intel Xeon)."]}